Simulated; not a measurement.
{"formula": "AmTi2O6", "space_group": "C2/m", "property": "band gap", "method": {"name": "HSE06, without phonons or spin–orbit coupling", "program": "our DFT code", "known_error": "We have no test on such magnets, and in our tests on four magnetic dioxides of actinides HSE06 missed the measured gap by 0.3 eV on average."}, "notes": ["Whether the gap is direct is judged in the zone of the magnetic cell, which is twice as large as the crystal's primitive cell and folds its bands.", "With americium this gap may depend on the code: in our one test, of its diiodide, VASP's was 0.4 eV narrower than our DFT code's.", "Spin–orbit coupling, which is left out, splits a partly filled f shell, and may change this gap markedly.", "The remaining notes are on the crystal's structure and ground state.", "Nearly all the compounds of Am from which the hull is built are copies of like elements' compounds, so a missing competing phase is likelier than usual.", "A partly filled 5f shell has several states in r²SCAN, and a calculation can end in one that is up to 0.1 eV per atom above the lowest, with another gap and another ranking of the magnetic orders. In our tests against measurement, r²SCAN bound trivalent americium too weakly, by about 0.8 eV for each Am atom, and tetravalent by 0.4. So it can make americium divalent where it really isn't.", "r²SCAN puts the filled 5f levels of americium too high and the empty ones too low, so the real gap may be much wider than r²SCAN's, as it was by 1.5 to 2 eV in our tests of three dioxides.", "r²SCAN can choose the wrong magnetic order, or give one to a crystal that really has none."], "caution": "The crystal's structure or ground state is in some doubt; see the notes after the results.", "structure": {"cell": {"a": 9.801, "b": 3.774, "c": 6.794, "beta": 118.65}, "sites": [["Am", "2a", 0, 0, 0], ["Ti", "4i", 0.18, 0, 0.615], ["O", "4i", 0.0229, 0, 0.6948], ["O", "4i", 0.2794, 0, 0.4028], ["O", "4i", 0.3504, 0, 0.8999]], "relaxed_in": "r²SCAN", "starting_structure": "a guess, made by putting other elements into another crystal's structure, with its cell estimated from like compounds, by learned potentials and a fit to DFT's volumes"}, "values": {"band_gap_eV": 2.68, "gap_type": "indirect", "least_direct_gap_eV": 2.78, "band_gap_with_spin_orbit_eV": null}, "ground_state": {"method": "r²SCAN", "program": "our DFT code", "energy_above_hull_meV_per_atom": 1, "band_gap_eV": 1.02, "band_gap_with_spin_orbit_eV": 1.0, "magnetic_order": "antiferromagnetic"}, "notes_on_the_results": {"notes": ["HSE06 with spin–orbit coupling isn't set up here for magnets. The change that the coupling makes in r²SCAN would leave a gap of 2.65 eV, but what it does to this partly filled shell there needn't hold in HSE06.", "The remaining notes are on the crystal's structure and ground state.", "The ground state's moments on americium are the spins alone, without the orbital moments that spin–orbit coupling brings. The real moments on americium, and their order, may be quite different, or they may vanish."]}, "run_times": {"this_property": ["Our DFT code, HSE06 single point with band energies, 2 runs (18 atoms, 36 k-points, bands at 7 k-points, spin-polarised): 3.1 to 3.2 min each on 16 vCPUs (AMD EPYC).", "Our DFT code, PBEsol+U single point, 2 runs (18 atoms, 12 k-points, spin-polarised): 12 to 14 s each on 4 vCPUs (Intel Xeon).", "Our DFT code, PBEsol+U search for the lowest filling of the orbitals (18 atoms, 12 k-points, spin-polarised, light settings): 72 s on 4 vCPUs (Intel Xeon).", "Together these used 1.8 vCPU-hours."]}}